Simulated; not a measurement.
{"formula": "KEuSiS4", "space_group": "P2_1", "property": "orbital make-up of the electronic states", "method": {"name": "r²SCAN, with Löwdin's projections of the states", "program": "our DFT code", "known_error": "In our tests on 61 crystals, our DFT code and VASP agreed within 0.05 eV on a centre and 1 point on a share nine times in ten, but another choice of orbitals often changes a share by 10 to 60% of itself, and typically moves a centre by 0.1 eV, or by 0.3 for an early metal's d and 0.7 for a metal's p."}, "notes": ["Our DFT code projects the states on free atoms' orbitals, made orthogonal by Löwdin's method, and our own script averages over energy, so counts and shares are approximate.", "A shell's centre is the mean energy of the middle 80% of its filled states, over all its element's atoms, and its marks are the means around their 10% and 90% points. Its count includes its share of the bonds, so a formally empty shell has one too.", "Energies are from the valence-band top, and states are counted down to −12 eV, or −17 for K 3p, Eu 5d, Si 3p and S 3p. A shell may have gaps between its marks, so its centre is a mean and needn't be a level. Weight in a distant band can pull a mark far out, and the centre too.", "The shares of the highest filled and the lowest empty state are means over any states that are degenerate with them. Those within 0.3 eV can differ, since a flatter band nearby can outweigh that state.", "The rest of the states lies in shells that aren't named, such as most elements' outer s, or in no orbital, as between the atoms. Most metals' empty p shells aren't projected on, so their neighbours' counts and shares take in part of that weight.", "The d shell of Eu is wide enough to take in part of the neighbours' states, so its weight in the filled states can be too high.", "These states are calculated without spin–orbit coupling, which would split Eu 4f.", "The remaining notes are on the crystal's structure and ground state.", "r²SCAN puts Eu's filled 4f levels too high, which narrows the gap of a compound of divalent Eu or closes it, and its volume can be 5% too small. It also binds trivalent Eu too weakly, by about 0.6 eV for each Eu atom beyond its usual error, in our test against measurement.", "Beside the open 4f shell of trivalent Ce, Eu or Yb, the gap in r²SCAN usually opens at the 4f levels, and was 4 to 8 times too narrow in our tests on five oxides.", "r²SCAN can choose the wrong magnetic order, or give one to a crystal that really has none."], "caution": "The crystal's structure or ground state is in some doubt; see the notes after the results.", "values": {"filled_shells": {"K 3p": {"electrons_per_atom": 6.0, "centre_eV": -12.92, "lower_mark_eV": -13.0, "upper_mark_eV": -12.8}, "Eu 5d": {"electrons_per_atom": 1.7, "centre_eV": null, "lower_mark_eV": null, "upper_mark_eV": -0.8}, "Eu 4f": {"electrons_per_atom": 6.4, "centre_eV": -0.98, "lower_mark_eV": -1.5, "upper_mark_eV": -0.5}, "Si 3p": {"electrons_per_atom": 2.2, "centre_eV": null, "lower_mark_eV": null, "upper_mark_eV": -3.0}, "S 3p": {"electrons_per_atom": 4.7, "centre_eV": -1.83, "lower_mark_eV": -4.3, "upper_mark_eV": -0.5}}, "shares_within_0.3_eV_of_the_valence_band_top_percent": {"S 3p": 73, "Eu 4f": 22, "Eu 5d": 2, "the rest": 2}, "shares_within_0.3_eV_of_the_conduction_band_bottom_percent": {"Eu 4f": 58, "S 3p": 38, "Eu 5d": 2, "the rest": 2}, "shares_of_the_highest_filled_state_percent": {"S 3p": 79, "Eu 4f": 16, "Eu 5d": 3, "the rest": 3}, "shares_of_the_lowest_empty_state_percent": {"Eu 4f": 77, "S 3p": 20, "Eu 5d": 2, "the rest": 2}, "other_spins_edge_below_the_valence_band_top_eV": 0.2, "other_spins_edge_above_the_conduction_band_bottom_eV": 3.71, "top_and_bottom_have_opposite_spins": false}, "structure": {"cell": {"a": 6.569, "b": 6.721, "c": 8.583, "beta": 107.27}, "sites": [["K", "2a", 0.2308, 0, 0.4341], ["Eu", "2a", 0.2665, 0.0304, 0.9449], ["Si", "2a", 0.2822, 0.482, 0.1807], ["S", "2a", 0.0856, 0.4328, 0.9378], ["S", "2a", 0.0894, 0.4787, 0.3373], ["S", "2a", 0.4833, 0.7539, 0.772], ["S", "2a", 0.4654, 0.7469, 0.2064]], "relaxed_in": "r²SCAN", "starting_structure": "a measured one from the Crystallography Open Database"}, "ground_state": {"method": "r²SCAN", "program": "our DFT code", "energy_above_hull_meV_per_atom": 0, "magnetic_order": "ferromagnetic", "kind_of_order_is_decided_in_this_method": false}, "notes_on_the_results": {"notes": ["Part of Eu 5d lies far down, among the s bands, which pull its lower mark down to −12.2 eV, and can pull its centre too, which comes out at −3.91 eV, so neither is given as a value.", "Part of Si 3p lies far down, among the s bands, which pull its lower mark down to −11.9 eV, and can pull its centre too, which comes out at −6.41 eV, so neither is given as a value.", "The highest energy at which K 3p holds most of the states is −12.80 eV, and the next band begins 0.60 eV above that.", "The remaining notes are on the crystal's structure and ground state.", "Its Eu has a moment of about 6 μB, which marks it as trivalent, or nearly so. The real trivalent ion has no moment in its ground state, since its orbital moment, which is left out here, cancels its spin. r²SCAN also puts its one empty majority-spin 4f level at or just above the Fermi level, which closes any real gap or makes it far too narrow.", "The magnetic order is undecided, since the lowest states are too close to rank with confidence."]}, "run_times": {"this_property": ["Our DFT code, r²SCAN single point with density of states (14 atoms, 180 k-points, 567-point k-mesh for the density of states, spin-polarised): 3.0 min on 16 vCPUs (AMD EPYC)."]}}